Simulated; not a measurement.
{"formula": "Eu2SnBr6", "space_group": "R-3m", "property": "relaxed structure and formation energy", "method": {"name": "r²SCAN+rVV10", "program": "dft", "known_error": "On layered crystals in our tests, it missed measured formation enthalpies by 0.08 eV per atom and volumes by 1.9% on average. Its competing phases and elements may have used any of our builds. Put on one zero, their energies agreed within 0.13 meV per atom in nine of ten, but about one magnetic run in fifty ended in another state."}, "notes": ["A learned potential took the relaxation's first steps, and DFT finished it. No distortion of lower symmetry was looked for, except any that an order of spins or orbitals brings, so the crystal may be unstable against one.", "The values with spin–orbit coupling rest on a further run, with no atom moved and the spins started along c. All the others leave it out.", "The hull is built from a list of measured and predicted phases of these elements, in the same method. Most of those were relaxed by a learned potential and then loosely by DFT, which in a few left the potential's cell as it was.", "A label such as Br1 counts that element's sites, in the structure's order.", "Through its 6 Br, Eu shares edges with 6 Eu. Through its 6 Br, Sn shares edges with 6 Sn.", "Our list of phases has no other structure of this formula, so none was compared.", "r²SCAN can make the volume of a compound of divalent Eu 5% too small."], "caution": "Some of these results are doubtful; see the notes after them.", "structure": {"cell": {"a": 4.414, "c": 55.668}, "sites": [["Eu", "6c", 0, 0, 0.4439], ["Sn", "3a", 0, 0, 0], ["Br", "6c", 0, 0, 0.0819], ["Br", "6c", 0, 0, 0.1939], ["Br", "6c", 0, 0, 0.3046]], "relaxed_in": "r²SCAN+rVV10", "before_relaxation": {"source": "a calculated one from the Open Quantum Materials Database", "space_group": "R-3m", "cell": {"a": 4.428, "c": 59.585}, "sites": [["Eu", "6c", 0, 0, 0.4445], ["Sn", "3a", 0, 0, 0], ["Br", "6c", 0, 0, 0.0849], ["Br", "6c", 0, 0, 0.196], ["Br", "6c", 0, 0, 0.3059]]}}, "values": {"formation_energy_eV_per_atom": -1.769, "energy_above_hull_meV_per_atom": 61, "cohesive_energy_eV_per_atom": 3.67, "band_gap_eV": 0.0, "states_at_fermi_level_per_eV_per_atom": 0.15, "unenhanced_sommerfeld_coefficient_mJ_per_K2_per_mol_of_atoms": 0.35, "density_g_per_cm3": 4.78, "volume_Å3_per_atom": 34.79, "magnetic_order": "ferromagnetic", "kind_of_order_is_decided_in_this_method": false, "net_moment_μB_per_formula_unit": 13.99, "formation_energy_with_spin_orbit_eV_per_atom": -1.76, "band_gap_with_spin_orbit_eV": 0.0, "states_at_fermi_level_with_spin_orbit_per_eV_per_atom": 0.28, "dimensions_of_bonding": 2, "is_polar": false, "nearest_neighbours_Å": {"Eu–Br": 3.01, "Sn–Br": 3.01}, "neighbours": {"Eu": "6 Br at 3.01 Å [EuBr₆ octahedron, angles 86 to 94°]", "Sn": "6 Br at 3.01 Å [SnBr₆ octahedron, angles 86 to 94°]", "Br1": "3 Eu at 3.01 Å", "Br2": "3 Eu at 3.01 Å", "Br3": "3 Sn at 3.01 Å"}, "lowest_mixture_of_other_formulas": [{"formula": "EuBr2", "space_group": "P4/n", "share_of_atoms": 0.667, "formation_energy_eV_per_atom": -2.329, "structure_is_from": "the Materials Project"}, {"formula": "SnBr2", "space_group": "Pnma", "share_of_atoms": 0.333, "formation_energy_eV_per_atom": -0.832, "structure_is_from": "the Materials Project"}], "energy_above_that_mixture_meV_per_atom": 61}, "notes_on_the_results": {"notes": ["The states at the Fermi level are averaged over about 0.1 eV. Its bands overlap so little that this average may be what gives it most of them, so they and the Sommerfeld coefficient are only rough.", "The strongest bonds, judged by their lengths, form layers, and the shortest contact between those is Br–Br at 3.91 Å.", "The formation energy is relative to distorted bcc Eu (antiferromagnetic in r²SCAN+rVV10), grey Sn and solid Br₂.", "The magnetic order is undecided, since the lowest states are too close to rank with confidence.", "Any gap is under 0.05 eV, as the valence and conduction bands touch or nearly do. r²SCAN puts europium's filled 4f states too high, which often closes a gap, and then makes its magnetic order unreliable. In that functional the crystal's electrons nearly fill whole bands, so the real one may well be a semiconductor.", "With spin–orbit coupling it has no gap, as the valence and conduction bands, of both spins together, touch. Without it there is none, as they touch.", "r²SCAN+rVV10 can choose the wrong magnetic order in a metal."]}, "run_times": {"relaxation_and_ground_state": ["The learned potential PET-OMat, first guess at the structure, which DFT may not use (9 atoms): 9 s on 4 vCPUs (Intel Xeon).", "r²SCAN+rVV10 single point, 16 runs (spin-polarised): from 6 s (9 atoms, 49 k-points, light settings) to 2.1 min (18 atoms, 50 k-points, light settings) on 4 vCPUs, summing to 8.5 min.", "r²SCAN+rVV10 relaxation, 4 runs (9 atoms, spin-polarised): from 17 s (169 k-points, 2 steps) to 2.8 min (169 k-points, 7 steps) on 4 vCPUs (AMD EPYC), summing to 4.2 min.", "r²SCAN+rVV10 single point with band energies, 4 runs (9 atoms, 361 k-points, spin-polarised): from 22 s (bands at 8 k-points) to 45 s (bands at 13 k-points) on 4 vCPUs, summing to 2.6 min.", "r²SCAN+rVV10 single point with density of states (9 atoms, 100 k-points, 800-point k-mesh for the density of states, spin-polarised): 54 s on 4 vCPUs (AMD EPYC 9R45).", "r²SCAN+rVV10+SOC single point with density of states (9 atoms, 100 k-points, 800-point k-mesh for the density of states): 2.4 min on 16 vCPUs (AMD EPYC).", "r²SCAN+rVV10+SOC single point with band energies (9 atoms, 100 k-points, bands at 13 k-points): 55 s on 4 vCPUs (Intel Xeon 6975P-C).", "Together these used 1.8 vCPU-hours."]}}